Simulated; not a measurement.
{"formula": "Ru2Re(NH3)10Cl10", "space_group": "C2/m", "property": "band gap", "method": {"name": "HSE06, without phonons or spin–orbit coupling", "program": "dft", "known_error": "In our one test on a magnet of a 4d or 5d metal HSE06's gap was about 2 eV wider than the measured one, and in 44 magnetic insulators of 3d metals it missed by 0.7 eV on average."}, "notes": ["Whether the gap is direct is judged in the zone of the magnetic cell, which is twice as large as the crystal's primitive cell and folds its bands.", "Spin–orbit coupling, which is left out, may change this gap.", "The remaining notes are on the crystal's structure and ground state.", "The magnetic orders were compared without spin–orbit coupling, which is strong on Re, and can change which is lowest.", "r²SCAN+rVV10 can choose the wrong magnetic order, or give one to a crystal that really has none."], "values": {"band_gap_eV": 2.39, "gap_type": "indirect, but nearly direct", "least_direct_gap_eV": 2.4, "band_gap_with_spin_orbit_eV": null}, "structure": {"cell": {"a": 11.054, "b": 7.986, "c": 13.282, "beta": 99.98}, "sites": [["Ru", "4i", 0.3272, 0, 0.6976], ["Re", "2a", 0, 0, 0], ["N", "4i", 0.5029, 0, 0.7879], ["N", "8j", 0.1127, 0.3101, 0.3942], ["N", "8j", 0.2347, 0.3141, 0.2098], ["H", "4i", 0.4329, 0, 0.2599], ["H", "8j", 0.0199, 0.3984, 0.8349], ["H", "8j", 0.0205, 0.2867, 0.3805], ["H", "8j", 0.1334, 0.344, 0.4696], ["H", "8j", 0.1559, 0.1983, 0.3882], ["H", "8j", 0.1825, 0.3003, 0.1389], ["H", "8j", 0.1794, 0.1544, 0.8022], ["H", "8j", 0.2589, 0.3008, 0.7559], ["Cl", "4g", 0, 0.2944, 0], ["Cl", "4i", 0.0114, 0, 0.1807], ["Cl", "4i", 0.1337, 0, 0.5946], ["Cl", "4i", 0.2159, 0, 0.0225], ["Cl", "4i", 0.319, 0, 0.3763]], "relaxed_in": "r²SCAN+rVV10", "starting_structure": "a calculated one from the Materials Project"}, "ground_state": {"method": "r²SCAN+rVV10", "program": "dft", "energy_above_hull_meV_per_atom": 36, "band_gap_eV": 0.75, "band_gap_with_spin_orbit_eV": 0.74, "magnetic_order": "antiferromagnetic"}, "notes_on_the_results": {"notes": ["HSE06 with spin–orbit coupling isn't set up here for magnets. The change that the coupling makes in r²SCAN+rVV10 would leave a gap of 2.38 eV, but what it does to this partly filled shell there needn't hold in HSE06."]}, "run_times": {"this_property": ["HSE06 single point with band energies (106 atoms, 6 k-points, bands at 6 k-points, spin-polarised): 2.4 min on 32 vCPUs (AMD EPYC)."]}}